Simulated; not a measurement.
{"formula": "SrAu4", "space_group": "C2/m", "property": "Mössbauer parameters", "of": {"nucleus": "197Au"}, "method": {"name": "r²SCAN", "program": "dft", "known_error": "Those of linear gold(I) were 11 to 38% too small, and those of square-planar gold(III) up to 1.9 mm/s off, most of all where the measured one is near zero."}, "notes": ["Spin–orbit coupling is left out, which can move the gradients at and beside Au. In our tests it moved some heavy elements' by next to nothing, and Bi's in Bi₂Se₃ by over half.", "The line was fitted to shifts from −1.47 to +2.45 mm/s, so one outside that range may be further off."], "structure": {"cell": {"a": 5.183, "b": 8.878, "c": 5.235, "beta": 112.56}, "sites": [["Sr", "2a", 0, 0, 0], ["Au", "8j", 0.1043, 0.3408, 0.2847]], "relaxed_in": "r²SCAN", "starting_structure": "a calculated one from the Alexandria database"}, "values": {"sites": {"Au": {"isomer_shift_mm_per_s": null, "quadrupole_splitting_mm_per_s": -1.76, "Vzz_1e21_V_per_m2": -15.9, "asymmetry": 0.52, "Vzz_axis": "at 19° to its shortest bond (to Au)"}}}, "ground_state": {"method": "r²SCAN", "program": "dft", "energy_above_hull_meV_per_atom": 57, "magnetic_order": "none"}, "notes_on_the_results": {"notes": ["The parameters are for atoms at rest. Velocities are for the γ ray of 77.3 keV. The splitting has the sign of eQVzz, for the ground level's tabulated quadrupole moment Q of +547 mb (Stone, IAEA, INDC(NDS)-0833, 2021).", "At Au the isomer shift comes out as +2.77 mm/s.", "By Löwdin's projections in the DFT code, Au's d orbitals hold 9.75 electrons, and dxy + dx²−y² − (dxz + dyz)/2 − dz² is +0.04, with z along the axis of Vzz. These counts move charge from anions to cations, so they compare only between sites with like neighbours, and to about 0.03 electron. A positive imbalance makes Vzz more positive, but uneven p orbitals, which aren't counted, often outweigh it.", "The isomer shift is against a source in Pt, from the density at the nucleus by a straight line that is fitted to the measured shifts of 12 sites. It misses those by nearly a fifth of their range, so the shift isn't given as a value."]}, "run_times": {"this_property": ["r²SCAN single point with electric field gradients (5 atoms, 3,840 k-points): 21 s on 16 vCPUs (Intel Xeon).", "r²SCAN single point with electric field gradients on a coarser k-mesh as a check (5 atoms, 1,728 k-points): 76 s on 4 vCPUs (Intel Xeon).", "r²SCAN single point (5 atoms, 768 k-points): 27 s on 4 vCPUs (AMD EPYC).", "Together these used 12 vCPU-minutes."]}}